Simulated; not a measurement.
{"formula": "GaP3O9", "space_group": "Cc", "property": "refractive index and optical absorption", "method": {"name": "r²SCAN by independent particles, moved to HSE06's gap, without excitons, local fields, phonons or spin–orbit coupling", "program": "dft", "known_error": "In our tests on 54 crystals with direct gaps over 1.2 eV, it missed the refractive index measured below the gap by 3% on average, while Abbe numbers were about a quarter too high, and absorption near the edge was often only half the measured."}, "notes": ["The onsets share the error of HSE06's gap. In our tests on 19 crystals other than halides to which it gave over 6 eV, HSE06 missed the measured gap, mostly an edge of absorption, by 0.65 eV on average, and was usually too narrow.", "The remaining notes are on the crystal's structure and ground state.", "A crystal with this formula and space group has been made, but this one began from another, predicted structure, and needn't have the same arrangement of atoms.", "The gap in r²SCAN is typically 20 to 30% too narrow, by our tests."], "caution": "The crystal's structure or ground state is in some doubt; see the notes after the results.", "structure": {"cell": {"a": 13.005, "b": 6.403, "c": 9.331, "beta": 126.53}, "sites": [["Ga", "4a", 0, 0.239, 0], ["P", "4a", 0.1354, 0.1022, 0.8214], ["P", "4a", 0.2432, 0.4513, 0.7362], ["P", "4a", 0.3628, 0.0859, 0.676], ["O", "4a", 0.026, 0.1154, 0.8327], ["O", "4a", 0.1186, 0.0378, 0.1819], ["O", "4a", 0.1524, 0.4046, 0.0892], ["O", "4a", 0.1656, 0.3294, 0.7906], ["O", "4a", 0.2653, 0.0525, 0.0084], ["O", "4a", 0.2783, 0.2832, 0.6465], ["O", "4a", 0.3589, 0.4596, 0.4028], ["O", "4a", 0.3988, 0.0277, 0.3392], ["O", "4a", 0.4684, 0.1514, 0.6659]], "relaxed_in": "r²SCAN", "starting_structure": "a calculated one from the Alexandria database"}, "values": {"refractive_index_at_long_wavelengths": 1.6, "electronic_permittivity": 2.55, "refractive_index_at_589_nm": 1.61, "refractive_index_at_589_nm_by_polarisation": {"along b": 1.6, "at 58° from a": 1.61, "at 22° from c": 1.62}, "birefringence_at_long_wavelengths": 0.017, "birefringence_at_589_nm": 0.017, "abbe_number": 83, "onset_of_direct_absorption_at_1_per_μm_eV": 7.84, "onset_above_band_gap_eV": 0.58, "onset_of_direct_absorption_at_10_per_μm_eV": 8.7, "direct_absorption_at_589_nm_per_μm": 0, "efficiency_of_an_ideal_solar_cell_0.5_μm_thick_by_direct_absorption_percent": 0.0}, "ground_state": {"method": "r²SCAN", "program": "dft", "energy_above_hull_meV_per_atom": 8, "magnetic_order": "none"}, "notes_on_the_results": {"notes": ["Every transition is moved up by 1.25 eV, which makes the least direct gap 7.30 eV, as in HSE06. The band gap in HSE06 is 7.26 eV, and without phonons nothing is absorbed between the two.", "The transition across r²SCAN's least direct gap, at Γ, is weak: its Kane energy 2|p|²/m is 0.02 eV, as a mean over polarisations. The first transition at that point whose mean Kane energy is 1 eV or more lies 1.33 eV higher.", "Direct absorption that is under 1 per μm, but can still matter in a thick piece, begins at the least direct gap of 7.30 eV.", "Some polarisation reaches 1 per μm at 7.67 eV, and at 8.02 eV all of them do, a spread of 0.35 eV. The first polarisation lies at 6° from a and the last along b, 90° apart.", "Up to 14 eV, the mean ε₂, smoothed by 0.1 eV, has a peak of 3.6 at 11.4 eV.", "The remaining notes are on the crystal's structure and ground state.", "The crystal lies 8 meV per atom above another structure of this formula, one from the Materials Project in space group Cc too but with its atoms arranged differently."]}, "run_times": {"this_property": ["HSE06 single point with band energies (26 atoms, 18 k-points, bands at 4 k-points): 24 s on 16 vCPUs (AMD EPYC).", "r²SCAN single point with independent-particle optics (26 atoms, 60 k-points, 158 bands, k·p interpolation between the k-points): 94 s on 4 vCPUs (AMD EPYC).", "r²SCAN single point with independent-particle optics (26 atoms, 60 k-points, 1 k-point for the optics, 50 empty bands): 40 s on 4 vCPUs (AMD EPYC).", "Together these used 15 vCPU-minutes."]}}